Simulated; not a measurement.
{"formula": "BaCuZnSn2", "space_group": "I-4m2", "property": "electric field gradients and quadrupole couplings", "method": {"name": "r²SCAN", "program": "dft", "known_error": "In our tests on 74 crystals, 83 quadrupole couplings of various elements lay typically 10% from the measured ones, and within 25% four times in five, though small ones can be far off."}, "notes": ["The gradients are for atoms at rest. Vzz is the tensor's principal value of largest size. A coupling is the size of eQVzz/h, for the isotope's tabulated quadrupole moment Q (Stone, IAEA, INDC(NDS)-0833, 2021).", "Spin–orbit coupling is left out, which can move the gradients at and beside Sn. In our tests it moved some heavy elements' by next to nothing, and Bi's in Bi₂Se₃ by over half."], "caution": "Some of these results are doubtful; see the notes after them.", "structure": {"cell": {"a": 4.672, "c": 11.349}, "sites": [["Ba", "2a", 0, 0, 0], ["Cu", "2c", 0, 0.5, 0.25], ["Zn", "2d", 0, 0.5, 0.75], ["Sn", "4e", 0, 0, 0.3695]], "relaxed_in": "r²SCAN", "starting_structure": "a calculated one from the Alexandria database"}, "values": {"sites": {"Ba": {"Vzz_1e21_V_per_m2": 2.28, "asymmetry": 0.0, "isotope": "137Ba", "quadrupole_coupling_size_MHz": 13.0, "highest_NQR_line_MHz": 6.49}, "Cu": {"Vzz_1e21_V_per_m2": -1.79, "asymmetry": 0.0, "Vzz_axis": "along c", "isotope": "63Cu", "quadrupole_coupling_size_MHz": 9.51, "highest_NQR_line_MHz": 4.76}, "Zn": {"Vzz_1e21_V_per_m2": -2.22, "asymmetry": 0.0, "isotope": "67Zn", "quadrupole_coupling_size_MHz": 6.55, "highest_NQR_line_MHz": 1.96}, "Sn": {"Vzz_1e21_V_per_m2": 10.9, "asymmetry": 0.31}}}, "ground_state": {"method": "r²SCAN", "program": "dft", "energy_above_hull_meV_per_atom": 60, "magnetic_order": "none"}, "notes_on_the_results": {"notes": ["By Löwdin's projections, Cu's d orbitals hold 9.77 electrons, and dxy + dx²−y² − (dxz + dyz)/2 − dz² is +0.01, with z along the axis of Vzz. These counts move charge from anions to cations, so they compare only between sites with like neighbours, and to about 0.03 electron. A positive imbalance makes Vzz more positive, but uneven p orbitals, which aren't counted, often outweigh it.", "At Ba, Zn and Sn, a coarser mesh of k-points may change the gradient by up to a quarter, or by 0.04 × 10²¹ V/m² where it is small."]}, "run_times": {"this_property": ["r²SCAN single point with electric field gradients, 2 runs (5 atoms): 32 s (1,600 k-points) and 56 s (3,200 k-points) on 4 vCPUs (AMD EPYC).", "r²SCAN single point (5 atoms, 864 k-points): 31 s on 4 vCPUs (AMD EPYC).", "Together these used 7.9 vCPU-minutes."]}}